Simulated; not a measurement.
{"property": "hyperfine couplings of a paramagnetic defect, as ESR and ENDOR would see them", "host": "wurtzite GaN", "formula": "GaN", "defect": "Co on a site of Ga", "symbol": "Co_Ga", "charge": -1, "spin_S": "3/2", "method": "Every coupling is calculated by DFT, and not measured, in the plane-wave PAW program VASP 6.6.1 (a patched build), with the tensors as in Szász, Hornos, Marsman and Gali (Phys. Rev. B 88, 075202). Each is under its method's name: the screened hybrid HSE06; DD-PBE0, an unscreened hybrid with a share of 1/ε∞ = 0.184 of exact exchange (with ε∞ from r²SCAN in our DFT code); the meta-GGA r²SCAN; or the GGA PBEsol. With less exact exchange a trapped carrier tends to spread further. The cell has 156 sites, on r²SCAN's lattice from our DFT code, with the Γ point alone, a cutoff of 405 eV and the PAW files Co_pv, Ga_d_GW and N. The starting structure and the spin came from an earlier search over sites, shapes and spins, in r²SCAN and HSE06 in our DFT code. HSE06 relaxed it at that spin, aiming at forces under 0.05 eV/Å. Each method was then made self-consistent at that one structure and spin, from HSE06's orbitals. To show the one k-point's error, which is probably smaller in the hybrids, PBEsol was also run on a 2×2×2 Monkhorst–Pack mesh. The contact term includes VASP's perturbative term for the core's polarisation at Co and N, which VASP finds with a GGA's potential in every method. It leaves out the frozen core's polarisation at Ga. No zero-field splitting is given, since this method can't give one for spins on heavier atoms or on separate anions. The calculation is scalar-relativistic, with no spin–orbit coupling, and so has no g shift and no orbital term. It has no vibrations either. Nuclear spins, moments and abundances are from EasySpin's table, after Stone (IAEA INDC(NDS)-0658 and 0650).", "lab_check": "For transition-metal guests' own nuclei, the method missed its check against 28 measured couplings: HSE06's median error in a coupling's size was 39%, with 8 within 30%. DD-PBE0's was 39%, r²SCAN's 51% and PBEsol's 48%. Even the 16 d³ and d⁵ ions of V to Fe, which have little orbital moment, were all too small in size in HSE06, by 30 to 57%. The 5 d⁷ and d⁸ ions of Co, Ni and Cu, whose orbital term is left out, were all too large, by 15 to 216%. For nuclei other than transition-metal guests' own, the method passed its check against 73 measured couplings of 45 centres: HSE06's median error in a coupling's size was 7%, with 65 within 30%. DD-PBE0's was 7%, r²SCAN's 10% and PBEsol's 19%. HSE06's median error in 16 measured quadrupole couplings' sizes was 8%, and 58 of 71 centres had the point group of their source's model. Signs weren't checked, and many of the measured values were read from abstracts or from others' tables. Another 8 measured centres have no finished calculation.", "known_error": "In tests in HSE06 on a few centres, the largest coupling of the atom with the most spin changed by up to 7% in a cell twice as large (5 centres, in SiC, AlN, Si₃N₄ and HfO₂), by up to 3% with a higher cutoff and finer grids (9 centres), and by under 1% when relaxed further (10). In the first two of those tests, weaker couplings changed by up to 11% and 6%. All of those were at the Γ point. For five more centres in smaller cells of InGaZnO₄, In₂O₃ and ZnO, three of them at a mean-value point, the higher cutoff and finer grids changed none by over 4%. In narrower gaps the spin reaches further, and the errors are larger: for Se⁺ in Si, in PBEsol, 512 sites on a mesh changed the nearest Si's coupling by about 20%, and a weaker one by over a factor of two. Each PAW file was tested on a few small radicals or free ions, against all-electron X2C in PySCF in the same functional, with the coupling's operator by our own code. Each isotope below has VASP's error in a for the worst test with s-like spin, and for the worst with pure p or d spin, whose a comes from polarisation alone, where there was such a test. Those errors are percentages of the all-electron HSE06 value, and a positive one lies on the side away from zero. With p or d spin, much of r²SCAN's and PBEsol's difference from HSE06 in a is this error in the core's treatment, so b and the atoms' spins compare the functionals more fairly. The field gradients weren't tested in that way. Quadrupole couplings of B, Zn, Ga, Ge and In may be somewhat off. Searching 47 defects again, with three times the random moves, found a state that was over 0.1 eV lower at 5 of their 154 stable charges (3%), all in oxides.", "definitions": "Couplings are for H = S·A·I, with the state's whole spin S, and include the sign of the isotope's magnetic moment. The isotropic part a is the contact term. The axial part b is half of the dipolar principal value of largest size, so an axial tensor has a + 2b along its axis and a − b across it. At g = 2, 28.0 MHz splits a line by 1 mT. Vzz is the electric field gradient's principal value of largest size, and η is |Vxx − Vyy|/|Vzz|. In the methods other than HSE06, b and Vzz are from the principal values whose axes lie nearest to HSE06's. An atom's spin is the net spin, in electrons, of all the space that is nearer to it than to any other atom, so a vacancy's is shared among its neighbours. The parts by angular momentum are those within its PAW sphere, which misses much of a diffuse orbital and can take in some of a neighbour's. Places are in Å from the defect's middle. They and the axes are in the Cartesian frame of the primitive cell below. A small v is a vacancy.", "notes": ["Spin lies in the d shell of Co. Except in high-spin d⁵ and octahedral d³, the missing orbital term can change its couplings by up to a factor of three, or even their sign."], "structure_in_HSE06": {"in_words": "One Co lies on a 4-fold site of Ga, with 4 N at 2.02 to 2.03 Å.", "atoms_as_element_x_y_z_spin": ["Co 0.00 0.00 0.00 2.67", "N -1.65 -0.95 -0.66 0.06", "N 0.00 1.91 -0.66 0.06", "N 1.65 -0.95 -0.66 0.06", "N 0.00 0.00 2.03 0.06"]}, "spin_on_all_atoms_by_element": {"HSE06": {"Co": 2.67, "Ga": 0.05, "N": 0.28}, "DD-PBE0": {"Co": 2.62, "Ga": 0.06, "N": 0.32}, "r²SCAN": {"Co": 2.56, "Ga": 0.06, "N": 0.38}, "PBEsol": {"Co": 2.41, "Ga": 0.09, "N": 0.5}, "PBEsol on the mesh": {"Co": 2.41, "Ga": 0.1, "N": 0.49}}, "isotopes": {"⁵⁹Co": {"I": "7/2", "γ/2π_MHz/T": 10.077, "Q_barn": 0.42, "natural_abundance_percent": 100.0, "tests_on_radicals": {"with pure d spin": {"all_electron_a_in_HSE06_MHz": -307, "VASP's_error_percent": {"HSE06": 6, "r²SCAN": 34, "PBEsol": 7}}}}, "¹⁴N": {"I": "1", "γ/2π_MHz/T": 3.078, "Q_barn": 0.02044, "natural_abundance_percent": 99.632, "tests_on_radicals": {"with s-like spin": {"all_electron_a_in_HSE06_MHz": 127, "VASP's_error_percent": {"HSE06": 2, "r²SCAN": 13, "PBEsol": 5}}, "with pure p spin": {"all_electron_a_in_HSE06_MHz": 26.2, "VASP's_error_percent": {"HSE06": 6, "r²SCAN": 67, "PBEsol": 22}}, "VASP's_error_in_b_in_HSE06_percent": 3}}, "⁶⁹Ga": {"I": "3/2", "γ/2π_MHz/T": 10.248, "Q_barn": 0.171, "natural_abundance_percent": 60.108, "tests_on_radicals": {"with s-like spin": {"all_electron_a_in_HSE06_MHz": 1783, "VASP's_error_percent": {"HSE06": -1, "r²SCAN": -3, "PBEsol": 0}}, "with pure p spin": {"all_electron_a_in_HSE06_MHz": -310, "VASP's_error_percent": {"HSE06": 22, "r²SCAN": 31, "PBEsol": 5}}, "VASP's_error_in_b_in_HSE06_percent": -2}}}, "about_the_shells": "No symmetry was imposed on the runs. The approximate point group has those of the crystal's operations that keep the nearby atoms within 0.07 Å (0.2 Å in a flexible network, if its bonds match), and the main spins and their couplings within 15%, in HSE06 or on a mesh if one was run. Spins and tensors are averaged over it, since the supercell and its k-point often have less symmetry than the defect. Where they split like nuclei by more than that, the group found is too low. A shell is the nuclei of one element that lie about as far from the defect's middle and whose principal values match within about 5% of the largest, by symmetry or by chance. Its values are their mean, and its place, neighbours and axis are those of one of them. Only the defect's own atoms, those with the most spin and the most strongly coupled are given, and none that lies nearly as close to the defect's image in the next cell. The values are for one frozen structure, whose spin can be gathered on fewer atoms than ESR finds. A real centre that hops or tunnels between like distortions shows their average, and one on another of the host's sites may differ.", "approximate_point_group": "C3v", "shells": [{"nucleus": "⁵⁹Co", "count": 1, "role": "the defect's own and the one with the most spin in HSE06", "place_Å": "0.00 0.00 0.00", "neighbours": "4 N at 2.02 to 2.03 Å", "spin_on_each_atom": {"HSE06": 2.666, "DD-PBE0": 2.618, "r²SCAN": 2.557, "PBEsol": 2.408, "PBEsol on the mesh": 2.407}, "spin_in_its_sphere_in_HSE06": {"s": 0.012, "p": 0.068, "d": 2.523}, "isotropic_a_MHz": {"HSE06": -118, "DD-PBE0": -114, "r²SCAN": -96.9, "PBEsol": -92.3, "PBEsol on the mesh": -92.0}, "core's_part_of_a_in_HSE06_MHz": -218, "axial_b_MHz": {"HSE06": -2.22, "DD-PBE0": -2.23, "r²SCAN": -2.4, "PBEsol": -2.33, "PBEsol on the mesh": -2.29}, "principal_values_in_HSE06_MHz": [-123, -116, -116], "axis_of_b_in_HSE06": "0.00 0.00 1.00", "quadrupole_coupling_eQVzz/h_MHz": {"HSE06": -3.12, "DD-PBE0": -3.43, "r²SCAN": -3.86, "PBEsol": -5.05, "PBEsol on the mesh": -4.66}, "η_in_HSE06": 0.0}, {"nucleus": "¹⁴N", "count": 4, "place_Å": "0.00 0.00 2.03", "from_the_nearest_atom_with_the_most_spin_Å": 2.03, "neighbours": "3 Ga at 1.91 Å and 1 Co at 2.03 Å", "spin_on_each_atom": {"HSE06": 0.059, "DD-PBE0": 0.068, "r²SCAN": 0.08, "PBEsol": 0.102, "PBEsol on the mesh": 0.1}, "spin_in_its_sphere_in_HSE06": {"s": 0.005, "p": 0.031}, "isotropic_a_MHz": {"HSE06": 4.6, "DD-PBE0": 4.75, "r²SCAN": 5.98, "PBEsol": 5.01, "PBEsol on the mesh": 5.12}, "core's_part_of_a_in_HSE06_MHz": -0.77, "axial_b_MHz": {"HSE06": 0.83, "DD-PBE0": 0.91, "r²SCAN": 1.03, "PBEsol": 1.19, "PBEsol on the mesh": 1.19}, "principal_values_in_HSE06_MHz": [6.26, 3.84, 3.71], "axis_of_b_in_HSE06": "0.00 0.00 1.00", "quadrupole_coupling_eQVzz/h_MHz": {"HSE06": -1.15, "DD-PBE0": -1.1, "r²SCAN": -1.03, "PBEsol": -0.84, "PBEsol on the mesh": -0.84}, "η_in_HSE06": 0.06}, {"nucleus": "⁶⁹Ga", "count": 3, "place_Å": "1.58 -0.91 2.59", "from_the_nearest_atom_with_the_most_spin_Å": 3.17, "neighbours": "4 N at 1.91 to 1.97 Å", "spin_on_each_atom": {"HSE06": 0.004, "DD-PBE0": 0.004, "r²SCAN": 0.004, "PBEsol": 0.006, "PBEsol on the mesh": 0.006}, "spin_in_its_sphere_in_HSE06": {"s": 0.001, "p": 0.002, "d": 0.001}, "isotropic_a_MHz": {"HSE06": 3.25, "DD-PBE0": 3.7, "r²SCAN": 3.72, "PBEsol": 5.08, "PBEsol on the mesh": 5.66}, "axial_b_MHz": {"HSE06": 0.62, "DD-PBE0": 0.63, "r²SCAN": 0.64, "PBEsol": 0.73, "PBEsol on the mesh": 0.73}, "principal_values_in_HSE06_MHz": [4.49, 3.09, 2.17], "axis_of_b_in_HSE06": "0.67 -0.39 0.63", "quadrupole_coupling_eQVzz/h_MHz": {"HSE06": -13.3, "DD-PBE0": -13.1, "r²SCAN": -12.7, "PBEsol": -12.2, "PBEsol on the mesh": -12.2}, "η_in_HSE06": 0.34}, {"nucleus": "⁶⁹Ga", "count": 6, "place_Å": "3.18 -0.01 0.00", "from_the_nearest_atom_with_the_most_spin_Å": 3.18, "neighbours": "4 N at 1.91 to 1.96 Å", "spin_on_each_atom": {"HSE06": 0.004, "DD-PBE0": 0.005, "r²SCAN": 0.005, "PBEsol": 0.008, "PBEsol on the mesh": 0.008}, "spin_in_its_sphere_in_HSE06": {"d": 0.002}, "isotropic_a_MHz": {"HSE06": 2.69, "DD-PBE0": 3.17, "r²SCAN": 2.19, "PBEsol": 3.9, "PBEsol on the mesh": 4.69}, "axial_b_MHz": {"HSE06": -0.47, "DD-PBE0": -0.5, "r²SCAN": -0.52, "PBEsol": -0.66, "PBEsol on the mesh": -0.64}, "principal_values_in_HSE06_MHz": [3.54, 2.78, 1.75], "quadrupole_coupling_eQVzz/h_MHz": {"HSE06": -13.1, "DD-PBE0": -12.9, "r²SCAN": -12.5, "PBEsol": -12.0, "PBEsol on the mesh": -12.0}, "η_in_HSE06": 0.16}, {"nucleus": "⁶⁹Ga", "count": 3, "place_Å": "1.59 -0.92 -2.57", "from_the_nearest_atom_with_the_most_spin_Å": 3.16, "neighbours": "4 N at 1.92 to 1.96 Å", "spin_on_each_atom": {"HSE06": 0.003, "DD-PBE0": 0.004, "r²SCAN": 0.004, "PBEsol": 0.006, "PBEsol on the mesh": 0.006}, "spin_in_its_sphere_in_HSE06": {"p": 0.001, "d": 0.002}, "isotropic_a_MHz": {"HSE06": 1.89, "DD-PBE0": 2.22, "r²SCAN": 1.29, "PBEsol": 2.35, "PBEsol on the mesh": 2.76}, "axial_b_MHz": {"HSE06": 0.48, "DD-PBE0": 0.48, "r²SCAN": 0.44, "PBEsol": 0.52, "PBEsol on the mesh": 0.51}, "principal_values_in_HSE06_MHz": [2.85, 1.86, 0.97], "quadrupole_coupling_eQVzz/h_MHz": {"HSE06": -10.9, "DD-PBE0": -10.7, "r²SCAN": -10.3, "PBEsol": -10.1, "PBEsol on the mesh": -10.0}, "η_in_HSE06": 0.14}, {"nucleus": "⁶⁹Ga", "count": 1, "place_Å": "0.00 0.00 5.17", "from_the_nearest_atom_with_the_most_spin_Å": 5.17, "neighbours": "4 N at 1.95 to 1.97 Å", "spin_on_each_atom": {"HSE06": 0.001, "DD-PBE0": 0.001, "r²SCAN": 0.001, "PBEsol": 0.001, "PBEsol on the mesh": 0.001}, "isotropic_a_MHz": {"HSE06": -0.89, "DD-PBE0": -0.92, "r²SCAN": -1.0, "PBEsol": -1.15, "PBEsol on the mesh": -1.08}, "axial_b_MHz": {"HSE06": 0.14, "DD-PBE0": 0.14, "r²SCAN": 0.14, "PBEsol": 0.16, "PBEsol on the mesh": 0.16}, "principal_values_in_HSE06_MHz": [-1.03, -1.03, -0.6], "axis_of_b_in_HSE06": "0.00 0.00 1.00", "quadrupole_coupling_eQVzz/h_MHz": {"HSE06": 5.94, "DD-PBE0": 5.86, "r²SCAN": 5.82, "PBEsol": 5.47, "PBEsol on the mesh": 5.58}, "η_in_HSE06": 0.0}, {"nucleus": "⁶⁹Ga", "count": 1, "place_Å": "0.00 0.00 -5.17", "from_the_nearest_atom_with_the_most_spin_Å": 5.17, "neighbours": "4 N at 1.94 to 1.95 Å", "spin_on_each_atom": {"HSE06": 0.001, "DD-PBE0": 0.001, "r²SCAN": 0.001, "PBEsol": 0.001, "PBEsol on the mesh": 0.001}, "isotropic_a_MHz": {"HSE06": 0.54, "DD-PBE0": 0.73, "r²SCAN": 1.18, "PBEsol": 1.9, "PBEsol on the mesh": 1.27}, "axial_b_MHz": {"HSE06": 0.2, "DD-PBE0": 0.2, "r²SCAN": 0.21, "PBEsol": 0.22, "PBEsol on the mesh": 0.23}, "principal_values_in_HSE06_MHz": [0.94, 0.34, 0.34], "axis_of_b_in_HSE06": "0.00 0.00 1.00", "quadrupole_coupling_eQVzz/h_MHz": {"HSE06": -1.78, "DD-PBE0": -1.81, "r²SCAN": -1.67, "PBEsol": -1.94, "PBEsol on the mesh": -1.79}, "η_in_HSE06": 0.0}, {"nucleus": "¹⁴N", "count": 6, "place_Å": "4.79 -0.92 -0.63", "from_the_nearest_atom_with_the_most_spin_Å": 4.92, "neighbours": "4 Ga at 1.93 to 1.96 Å", "spin_on_each_atom": {"HSE06": 0.004, "DD-PBE0": 0.004, "r²SCAN": 0.005, "PBEsol": 0.007, "PBEsol on the mesh": 0.007}, "spin_in_its_sphere_in_HSE06": {"s": 0.001, "p": 0.002}, "isotropic_a_MHz": {"HSE06": 0.55, "DD-PBE0": 0.6, "r²SCAN": 0.75, "PBEsol": 0.89, "PBEsol on the mesh": 1.06}, "core's_part_of_a_in_HSE06_MHz": -0.05, "axial_b_MHz": {"HSE06": 0.1, "DD-PBE0": 0.11, "r²SCAN": 0.12, "PBEsol": 0.15, "PBEsol on the mesh": 0.14}, "principal_values_in_HSE06_MHz": [0.74, 0.45, 0.45], "axis_of_b_in_HSE06": "0.97 -0.19 -0.14", "quadrupole_coupling_eQVzz/h_MHz": {"HSE06": -0.2, "DD-PBE0": -0.2, "r²SCAN": -0.19, "PBEsol": -0.17, "PBEsol on the mesh": -0.16}, "η_in_HSE06": 0.43}], "agreement_between_methods": {"about": "Each is against HSE06. The overlap is 1 − Σ|s − s′|/Σ(|s| + |s′|) over all atoms, and is 1 where their spins are the same. The counts and the mean are over the shells above that have a principal value of 5 MHz or more in HSE06, and the mean is of the changes' sizes, in the principal value whose axis lies nearest to that of HSE06's largest.", "DD-PBE0": {"overlap_of_the_atoms'_spins": 0.98, "shells_with_the_same_sign_of_a": "2 of 2", "same_strongest_shell": true, "mean_change_in_the_largest_principal_value_percent": 4}, "r²SCAN": {"overlap_of_the_atoms'_spins": 0.96, "shells_with_the_same_sign_of_a": "2 of 2", "same_strongest_shell": true, "mean_change_in_the_largest_principal_value_percent": 23}, "PBEsol": {"overlap_of_the_atoms'_spins": 0.91, "shells_with_the_same_sign_of_a": "2 of 2", "same_strongest_shell": true, "mean_change_in_the_largest_principal_value_percent": 20}}, "host_crystal": {"space_group": "P6_3mc", "primitive_cell_Å": ["3.1839 0.0000 0.0000", "-1.5920 2.7574 0.0000", "0.0000 0.0000 5.1846"], "supercell_matrix": [[3, -1, 1], [-2, -3, 2], [1, -2, -2]], "nearest_image_Å": 12.6}, "run_times": ["a rough start in PBEsol or PBEsol+U, an HSE06 relaxation, and the couplings in HSE06 and then in the three other methods, and in PBEsol on a mesh, in VASP (156 atoms): 8,140 s on 32 vCPUs (AMD EPYC)."]}